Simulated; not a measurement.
{"formula": "AgScSnS4", "space_group": "Imma", "property": "Seebeck coefficient against doping and temperature", "of": {"carriers": "holes"}, "method": {"name": "Boltzmann equation at a constant relaxation time, on HSE06's bands with spin–orbit coupling, as our own script fitted them to its levels and r²SCAN's", "program": "The DFT code and BoltzTraP2 26.3.1", "known_error": "In our tests on 16 doped crystals with gaps under 1 eV in r²SCAN, it missed 66 measured coefficients by 20 μV/K in the median, and nine in ten by under 70."}, "notes": ["BoltzTraP2 interpolated the bands from 194 k-points that symmetry leaves distinct, and misses further points near the edges by about 2 meV.", "Each mass is that of one parabolic band with as many holes and the same conductivity or Seebeck coefficient. Those are of the holes alone, and count the undoped crystal's own among them.", "The values without an axis are for grains of all orientations side by side.", "While one sign of carrier conducts, the coefficient depends on how the relaxation time changes with energy, and not on its length. The second set of values has scattering in proportion to the density of states, which in doped crystals missed measurements by more, nearly always falling short, and sometimes had the wrong sign.", "Doping only moves the Fermi level in the static crystal's bands, which is crude at 10²¹ per cm³. Phonon drag and polarons are left out, and whether the crystal can be so doped or so heated isn't calculated.", "The remaining notes are on the crystal's structure and ground state.", "r²SCAN puts Cu's and Ag's filled d levels too high, so such a compound's gap is typically 0.6 to 1.1 eV too narrow, and can close."], "caution": "Some of these results are doubtful; see the notes after them.", "values": {"net_doping_per_cm3": [1e+18, 1e+19, 1e+20, 1e+21], "seebeck_coefficient_microvolt_per_K": {"300 K": [547, 350, 171, 70], "600 K": [664, 467, 276, 120], "900 K": [514, 526, 334, 155]}, "seebeck_coefficient_with_scattering_by_density_of_states_microvolt_per_K": {"300 K": [488, 292, 108, 27], "600 K": [579, 385, 195, 57], "900 K": [-370, 398, 253, 88]}, "seebeck_coefficient_by_axis_microvolt_per_K": {"a": {"300 K": [621, 425, 246, 90], "600 K": [733, 535, 338, 147], "900 K": [449, 570, 376, 179]}, "b": {"300 K": [529, 332, 146, 47], "600 K": [627, 429, 238, 91], "900 K": [537, 491, 298, 129]}, "c": {"300 K": [573, 377, 200, 80], "600 K": [695, 497, 304, 132], "900 K": [530, 546, 352, 162]}}, "conductivity_over_relaxation_time_1e18_per_ohm_m_s": {"300 K": [0.036, 0.36, 3.3, 26], "600 K": [0.03, 0.3, 2.9, 24], "900 K": [0.031, 0.25, 2.5, 22]}, "conductivity_over_relaxation_time_by_axis_1e18_per_ohm_m_s": {"a": {"300 K": [0.0097, 0.098, 1.1, 20], "600 K": [0.015, 0.15, 1.6, 19], "900 K": [0.022, 0.17, 1.7, 18]}, "b": {"300 K": [0.075, 0.74, 6.4, 32], "600 K": [0.049, 0.48, 4.5, 28], "900 K": [0.041, 0.35, 3.3, 24]}, "c": {"300 K": [0.024, 0.24, 2.4, 28], "600 K": [0.025, 0.25, 2.5, 26], "900 K": [0.03, 0.24, 2.4, 23]}}, "undoped_seebeck_coefficient_microvolt_per_K": {"600 K": -403, "900 K": -275}, "undoped_seebeck_coefficient_with_scattering_by_density_of_states_microvolt_per_K": {"600 K": -758, "900 K": -503}, "undoped_seebeck_coefficient_by_axis_microvolt_per_K": {"a": {"600 K": -603, "900 K": -368}, "b": {"600 K": -201, "900 K": -192}, "c": {"600 K": -438, "900 K": -271}}, "undoped_conductivity_over_relaxation_time_1e18_per_ohm_m_s": {"600 K": 0.00074, "900 K": 0.026}, "undoped_conductivity_over_relaxation_time_by_axis_1e18_per_ohm_m_s": {"a": {"600 K": 0.00071, "900 K": 0.026}, "b": {"600 K": 0.00082, "900 K": 0.028}, "c": {"600 K": 0.0007, "900 K": 0.025}}, "undoped_carriers_of_each_sign_per_cm3": {"600 K": 5600000000000000.0, "900 K": 2.3e+17}, "fermi_level_below_the_valence_band_top_eV": {"300 K": [-0.1, -0.04, 0.03, 0.17], "600 K": [-0.27, -0.15, -0.02, 0.15], "900 K": [-0.46, -0.28, -0.1, 0.12]}, "conductivity_mass_in_electron_masses": {"300 K": [0.78, 0.79, 0.85, 1.1], "600 K": [0.95, 0.95, 0.98, 1.2], "900 K": [1.1, 1.1, 1.1, 1.3]}, "seebeck_mass_in_electron_masses": {"300 K": [1.5, 1.5, 1.6, 2.4], "600 K": [1.9, 1.9, 1.9, 2.3], "900 K": [2.0, 2.0, 2.1, 2.1]}, "highest_power_factor_over_relaxation_time_1e10_W_per_m_K2_s": {"300 K": 13, "600 K": 36, "900 K": 52}, "doping_at_that_power_factor_per_cm3": {"300 K": 8e+20, "600 K": 8e+20, "900 K": 9e+20}, "seebeck_coefficient_at_that_power_factor_microvolt_per_K": {"300 K": 79, "600 K": 134, "900 K": 163}, "with_a_coefficient_of_at_least_100_microvolt_per_K": {"highest_power_factor_over_relaxation_time_1e10_W_per_m_K2_s": {"300 K": 12}, "doping_at_that_power_factor_per_cm3": {"300 K": 4e+20}, "seebeck_coefficient_at_that_power_factor_microvolt_per_K": {"300 K": 101}}, "gap_of_these_bands_eV": 0.92}, "structure": {"cell": {"a": 7.577, "b": 7.634, "c": 10.777}, "sites": [["Ag", "4e", 0, 0.25, 0.6343], ["Sc", "4c", 0.25, 0.25, 0.25], ["Sn", "4a", 0, 0, 0], ["S", "8h", 0, 0.0203, 0.2373], ["S", "8i", 0.2323, 0.25, 0.0065]], "relaxed_in": "r²SCAN", "starting_structure": "a calculated one from the Alexandria database"}, "ground_state": {"method": "r²SCAN", "program": "dft", "energy_above_hull_meV_per_atom": 0, "magnetic_order": "none"}, "notes_on_the_results": {"notes": ["The bands are r²SCAN's, corrected by a fit to HSE06's own levels at 36 k-points. Near the edges the fit misses a point that is left out of it by about 4 meV, on average.", "The bands have a gap of 0.92 eV, against a gap of 0.37 eV in r²SCAN with spin–orbit coupling.", "Within 0.3 eV of their top, the valence bands have maxima at Γ (one valley), at Γ (one valley, 0.09 eV lower) and at Γ (one valley, 0.15 eV lower).", "The undoped crystal's own electrons and holes change the coefficient by 10 μV/K or more up to 10¹⁸ per cm³ at 900 K, and the second set's often at heavier doping and lower temperature too. Those values hang on the gap, and on giving electrons and holes the same relaxation time.", "The undoped values hang on the gap, and the coefficient above all on the assumption that electrons and holes have the same relaxation time. At 600 K they hold only for a perfect crystal, since a real one's defects can outnumber so few carriers. At 300 K the gap is too wide for the sums to give them.", "The highest power factor is sought among the dopings of 10¹⁷ to 10²¹ per cm³ that give the coefficient the carriers' own sign, and leave the Fermi level within 0.5 eV of the gap. At 300 K its coefficient is under 100 μV/K in size, so the carriers' own conduction of heat would leave a poor thermoelectric."]}, "run_times": {"this_property": ["r²SCAN+SOC single point with band energies, 7 runs (14 atoms, 72 k-points): from 14 s (bands at 27 k-points) to 41 s (bands at 88 k-points) on 16 vCPUs (AMD EPYC), summing to 2.8 min.", "Gaussian-process model of a hybrid's correction to the bands, 3 runs: 1 s each on 4 vCPUs (AMD EPYC), summing to 3 s.", "HSE06+SOC single point with band energies, 2 runs (14 atoms, 16 k-points, light settings): 82 s (bands at 12 k-points) and 2.7 min (bands at 18 k-points) on 16 vCPUs (AMD EPYC).", "BoltzTraP2, band interpolation and Boltzmann transport (14 atoms, 9 bands, 194 irreducible k-points): 4 s on 4 vCPUs (AMD EPYC).", "BoltzTraP2, band interpolation and search for valleys (14 atoms, 9 bands, 194 irreducible k-points): 2 s on 4 vCPUs (AMD EPYC).", "Together these used 1.8 vCPU-hours."]}}